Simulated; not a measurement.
{"formula": "YAu2Al5", "space_group": "Immm", "property": "orbital make-up of the electronic states", "method": {"name": "r²SCAN, with Löwdin's projections of the states", "program": "our DFT code", "known_error": "In our tests on 61 crystals, our DFT code and VASP agreed within 0.05 eV on a centre and 1 point on a share nine times in ten, but another choice of orbitals often changes a share by 10 to 60% of itself, and typically moves a centre by 0.1 eV, or by 0.3 for an early metal's d and 0.7 for a metal's p."}, "notes": ["Our DFT code projects the states on free atoms' orbitals, made orthogonal by Löwdin's method, and our own script averages over energy, so counts and shares are approximate.", "A shell's centre is the mean energy of the middle 80% of its filled states, over all its element's atoms, and its marks are the means around their 10% and 90% points. Its count includes its share of the bonds, so a formally empty shell has one too.", "Energies are from the Fermi level, and states are counted down to −12 eV, or −17 for Y 4d and Al 3p. A shell may have gaps between its marks, so its centre is a mean and needn't be a level. Weight in a distant band can pull a mark far out, and the centre too.", "Densities of states are of both spins, and are converged to about 5%, except beside narrow peaks and in dips. Those at the Fermi level are averaged over about 0.1 eV, so beside a steep edge they take in its tail.", "The rest of the states lies in shells that aren't named, such as most elements' outer s, or in no orbital, as between the atoms. Most metals' empty p shells aren't projected on, so their neighbours' counts and shares take in part of that weight.", "The d shell of Y is wide enough to take in part of the neighbours' states, so its weight in the filled states and at the Fermi level can be too high.", "These states are calculated without spin–orbit coupling, which would split Au 5d."], "structure": {"cell": {"a": 4.045, "b": 7.508, "c": 9.742}, "sites": [["Y", "2a", 0, 0, 0], ["Au", "4j", 0.5, 0, 0.238], ["Al", "2d", 0.5, 0, 0.5], ["Al", "8l", 0, 0.1854, 0.3562]], "relaxed_in": "r²SCAN", "starting_structure": "a calculated one from the Alexandria database"}, "values": {"filled_shells": {"Y 4d": {"electrons_per_atom": 2.0, "centre_eV": -2.85, "lower_mark_eV": -7.0, "upper_mark_eV": -0.5}, "Au 5d": {"electrons_per_atom": 9.5, "centre_eV": -6.45, "lower_mark_eV": -7.4, "upper_mark_eV": -4.8}, "Al 3p": {"electrons_per_atom": 2.3, "centre_eV": -4.18, "lower_mark_eV": -8.6, "upper_mark_eV": -1.0}}, "states_at_the_fermi_level_per_eV_per_atom": 0.26, "mean_states_per_eV_per_atom_in_ranges_from_the_fermi_level": {"−1.5 to 0 eV": 0.29, "−0.3 to 0 eV": 0.29, "0 to 0.3 eV": 0.25, "0 to 1.5 eV": 0.39}, "shares_at_the_fermi_level_percent": {"Al 3p": 45, "Y 4d": 22, "Au 5d": 5, "the rest": 29}, "states_at_the_fermi_level_per_eV_per_atom_of_its_element": {"Y 4d": 0.45, "Au 5d": 0.05, "Al 3p": 0.19}}, "ground_state": {"method": "r²SCAN", "program": "our DFT code", "energy_above_hull_meV_per_atom": 78, "magnetic_order": "none"}, "notes_on_the_results": {"notes": ["Within 1.5 eV of the Fermi level the density of states, per eV and atom and averaged over about 0.1 eV, is highest (0.63) at the upper end of that range. Within 1.5 eV of the Fermi level it is lowest (0.23) at +0.45 eV."]}, "run_times": {"this_property": ["Our DFT code, r²SCAN single point with density of states (8 atoms, 10×10×10 k-mesh, 18×18×18 k-mesh for the density of states): 43 s on 16 vCPUs (Intel Xeon)."]}}